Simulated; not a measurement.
{"series": "Ir(EtCp)(chd)* + O* → Ir(cyclo[CH2CHCHCHCHCH])(EtCp)* + OH* (EtCp is ethylcyclopentadienyl, C7H9) (chd is 1,3-cyclohexadiene, C6H8), on the clean faces of conductors", "what_changes": "the face", "about": "These values are gathered from the members' own records, and the series may have further members that aren't given here. A pair of members is compared in the methods that have both. The methods disagree on it if two put it in opposite orders, each by more than any stated margin, and it's otherwise too close to tell if one is within that margin. Signs are counted likewise. A percentage is null where the mean size is within the margin. Agreement between methods doesn't show that they're right.", "quantities": [{"quantity": "the reaction's energy, in eV", "methods_and_checks": ["Plane-wave PAW DFT. rev-vdW-DF2 made the structures and vibrations, from starts that learned potentials proposed, and r²SCAN+rVV10, optB88-vdW and RPBE are single points on those structures. optB88-vdW is close kin to rev-vdW-DF2, so their agreement shows little, and RPBE has no dispersion, so it binds large fragments too weakly. A star marks what is adsorbed. Each fragment is alone in its cell on a clean face, where a film that grows is crowded and rough. Energies are electronic, with no zero-point energy unless they say so. Against 9 binding energies of H, O and small molecules on Ru, Rh and Ir, derived from measurements, the mean absolute error was 0.33 eV (29% of the mean size) in rev-vdW-DF2, 0.49 (43%) in r²SCAN+rVV10, 0.33 (29%) in optB88-vdW and 0.29 (25%) in RPBE. In rev-vdW-DF2, all of them were too strong. RPBE's error is mostly that of NH₃ and two alkanes, which it binds too weakly or not at all. In rev-vdW-DF2, 7 differences between them of over 0.2 eV (0.61 on average) were 25% off, and 100% had the right sign. So rev-vdW-DF2 missed our pass mark (0.2 eV and 25%, with differences under 50% off and 85% right in sign). Trends between faces are barely tested. No measured case had a halogen, a precursor or a large ligand, or was on Mo or a compound. In all 26 whole reactions that were checked against tabulated enthalpies (of metal halides, carbonyls and RuO₄), all four methods put the way from the gaseous precursor to the film too far uphill, by a mean 1.6 to 1.9 eV a molecule (47% to 57% of the mean size). Their spread doesn't show this error, and how it's shared among the steps is unknown."], "members": [{"member": "Ir(100)", "note": "Ir(EtCp)(chd)* is taken as it lands from the gas, with no full bond from its Ir to the slab. A form with one may be much lower, and may be the one in which it lands on another face. Ir(cyclo[CH2CHCHCHCHCH])(EtCp)* has a ring that lies on the slab, and holds its Ir by only one carbon, so it's well on the way to splitting.", "rev-vdW-DF2": -3.98, "r²SCAN+rVV10": -4.46, "optB88-vdW": -3.75, "RPBE": -2.49}, {"member": "Ir(111)", "note": "Ir(EtCp)(chd)* is taken as it lands from the gas, with no full bond from its Ir to the slab. A form with one may be much lower, and may be the one in which it lands on another face. Ir(cyclo[CH2CHCHCHCHCH])(EtCp)* has a ring that lies on the slab, and holds its Ir by only one carbon, so it's well on the way to splitting.", "rev-vdW-DF2": -2.41, "r²SCAN+rVV10": -2.65, "optB88-vdW": -2.26, "RPBE": -1.33}, {"member": "Ir(211)", "note": "Ir(EtCp)(chd)* has a ring that lies on the slab, and holds its Ir by only one carbon, so it's well on the way to splitting. Ir(cyclo[CH2CHCHCHCHCH])(EtCp)* has a ring that lies on the slab, and holds its Ir by only one carbon, so it's well on the way to splitting.", "rev-vdW-DF2": -1.01, "r²SCAN+rVV10": -1.18, "optB88-vdW": -0.96, "RPBE": -0.96}], "agreement": {"margin": 0.05, "all methods but RPBE": {"on_each_member's_sign": {"agree": 3, "disagree": 0}, "on_each_pair's_order": {"agree": 3, "disagree": 0}}, "all methods": {"on_each_member's_sign": {"agree": 3, "disagree": 0}, "on_each_pair's_order": {"agree": 3, "disagree": 0}}, "r²SCAN+rVV10 against rev-vdW-DF2": {"on_each_member's_sign": {"agree": 3, "disagree": 0}, "on_each_pair's_order": {"agree": 3, "disagree": 0}, "mean_difference": -0.297, "mean_absolute_difference_as_percent_of_the_mean_size": 12.0, "mean_absolute_difference_in_changes_between_members_as_percent_of_their_mean_size": 10.4}, "optB88-vdW against rev-vdW-DF2": {"on_each_member's_sign": {"agree": 3, "disagree": 0}, "on_each_pair's_order": {"agree": 3, "disagree": 0}, "mean_difference": 0.143, "mean_absolute_difference_as_percent_of_the_mean_size": 5.8, "mean_absolute_difference_in_changes_between_members_as_percent_of_their_mean_size": 6.1}, "RPBE against rev-vdW-DF2": {"on_each_member's_sign": {"agree": 3, "disagree": 0}, "on_each_pair's_order": {"agree": 3, "disagree": 0}, "mean_difference": 0.873, "mean_absolute_difference_as_percent_of_the_mean_size": 35.4, "mean_absolute_difference_in_changes_between_members_as_percent_of_their_mean_size": 48.5}}}, {"quantity": "the barrier, as the rise from the reactants to the highest of them, the top and the products, in eV", "methods_and_checks": ["Plane-wave PAW DFT. rev-vdW-DF2 made the structures and vibrations, from starts that learned potentials proposed, and r²SCAN+rVV10, optB88-vdW and RPBE are single points on those structures. optB88-vdW is close kin to rev-vdW-DF2, so their agreement shows little, and RPBE has no dispersion, so it binds large fragments too weakly. A star marks what is adsorbed. Each fragment is alone in its cell on a clean face, where a film that grows is crowded and rough. Energies are electronic, with no zero-point energy unless they say so. Against 15 barriers of small molecules on Ru, Rh, Ir and NiAl, derived from measurements (three are those of functionals that match molecular beams, one of them RPBE), the mean absolute error was 0.41 eV (46% of the mean size) in rev-vdW-DF2, 0.50 (55%) in r²SCAN+rVV10, 0.35 (39%) in optB88-vdW and 0.16 (18%) in RPBE. On average rev-vdW-DF2 put the 7 from the gas 0.56 eV (77%) too low, the 5 splittings on the surface 0.29 eV (31%) too low and the 3 recombinations 0.28 eV (22%) too high. In rev-vdW-DF2, 29 differences between them of over 0.2 eV (0.87 on average) were 58% off, and 86% had the right sign. So rev-vdW-DF2 missed our pass mark (0.2 eV and 25%, with differences under 50% off and 85% right in sign). RPBE met it. Trends between faces are barely tested. No measured case had a halogen, a precursor or a large ligand, or was on Mo or a silicide. In all 26 whole reactions that were checked against tabulated enthalpies (of metal halides, carbonyls and RuO₄), all four methods put the way from the gaseous precursor to the film too far uphill, by a mean 1.6 to 1.9 eV a molecule (47% to 57% of the mean size). Their spread doesn't show this error, and how it's shared among the steps is unknown."], "members": [{"member": "Ir(100)", "note": "Ir(EtCp)(chd)* is taken as it lands from the gas, with no full bond from its Ir to the slab. A form with one may be much lower, and may be the one in which it lands on another face. Ir(cyclo[CH2CHCHCHCHCH])(EtCp)* has a ring that lies on the slab, and holds its Ir by only one carbon, so it's well on the way to splitting. ", "r²SCAN+rVV10": 1.32, "optB88-vdW": 1.27, "RPBE": 1.55}, {"member": "Ir(111)", "note": "Ir(EtCp)(chd)* is taken as it lands from the gas, with no full bond from its Ir to the slab. A form with one may be much lower, and may be the one in which it lands on another face. Ir(cyclo[CH2CHCHCHCHCH])(EtCp)* has a ring that lies on the slab, and holds its Ir by only one carbon, so it's well on the way to splitting.", "rev-vdW-DF2": 1.29, "r²SCAN+rVV10": 1.52, "optB88-vdW": 1.26, "RPBE": 0.86}, {"member": "Ir(211)", "note": "Ir(EtCp)(chd)* has a ring that lies on the slab, and holds its Ir by only one carbon, so it's well on the way to splitting. Ir(cyclo[CH2CHCHCHCHCH])(EtCp)* has a ring that lies on the slab, and holds its Ir by only one carbon, so it's well on the way to splitting. ", "rev-vdW-DF2": 1.86, "r²SCAN+rVV10": 1.92, "optB88-vdW": 1.97, "RPBE": 2.23}]}]}